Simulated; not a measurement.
{"step": "Co(CH2CHCH2)* → Co* + CH2CHCH2*", "face": "CoSi(100)", "about": "Part of a network of reactions for the thermal atomic layer deposition of CoSi on itself. The slab was cut from the crystal at rev-vdW-DF2's lattice (a = 4.419 Å), and is 7.5 Å thick, with its lowest 50% of atoms held and Co and Si outermost. In rev-vdW-DF2 it had the lowest surface energy, by only 1 to 3%, of 29 endings of 6 low-index faces that aren't polar, each in its smallest cell, at chemical potentials midway between those of the film's equilibria with its two neighbouring solids. In rev-vdW-DF2's tests of this slab with Cl, CO and an adatom, a finer k-mesh than the energies' moved an energy of adsorption by up to 0.008 eV (0.5%), a wider cell (where the site was the same) by 0.005 eV (0.3%), and more held layers by 0.01 eV (0.7%), where the percentages are of those energies' mean size. The clean slab has no moment in rev-vdW-DF2, but r²SCAN+rVV10 has a magnetic state that is 20 meV an atom lower, which isn't used.", "method": "Plane-wave PAW DFT in our DFT code. rev-vdW-DF2 made the structures and vibrations, from starts that learned potentials proposed, and r²SCAN+rVV10, optB88-vdW and RPBE are single points on those structures. optB88-vdW is close kin to rev-vdW-DF2, so their agreement shows little, and RPBE has no dispersion, so it binds large fragments too weakly. A star marks what is adsorbed. Each fragment is alone in its cell on a clean face, where a film that grows is crowded and rough. Energies are electronic, with no zero-point energy unless they say so. The slab is Co48Si48, with its lowest 48 atoms held, in a cell of 1.17 nm² by 25 Å, with a dipole correction. Its k-mesh is 2×2 shifted for structures and 3×3 for energies, which are extrapolated from a Gaussian smearing of 0.2 eV. Each energy had a search for lower electronic states. rev-vdW-DF2's also tested for a magnet, and the other methods have spin only where it found one. Wavenumbers are with the slab held still, so by the reduced mass the stretch of a bond to one of its atoms is too low, by up to about half where that atom is much the lighter. Reactants and products are each at their lowest found, and apart, from runs that aren't among those timed here. Atoms count as bonded within 1.22 times the sum of their covalent radii plus 0.1 Å, and hollows of different stacking aren't told apart.", "search": "The learned potential PET-MAD began 32 scans, and refined the lowest, which it also tried at 24 other places. Another learned potential climbed from 32 copies of the lowest tops. DFT tried 4 of the lowest paths, and a lower one may exist. Moves between sites and conformers are taken to be faster than the step. One calculator jumped between all these structures, which is the likely cause of any warning on its trajectory's energy.", "known_errors": ["Against 15 barriers of small molecules on Ru, Rh, Ir and NiAl, derived from measurements (three are those of functionals that match molecular beams, one of them RPBE), the mean absolute error was 0.41 eV (46% of the mean size) in rev-vdW-DF2, 0.50 (55%) in r²SCAN+rVV10, 0.35 (39%) in optB88-vdW and 0.16 (18%) in RPBE. On average rev-vdW-DF2 put the 7 from the gas 0.56 eV (77%) too low, the 5 splittings on the surface 0.29 eV (31%) too low and the 3 recombinations 0.28 eV (22%) too high. In rev-vdW-DF2, 29 differences between them of over 0.2 eV (0.87 on average) were 58% off, and 86% had the right sign. So rev-vdW-DF2 missed our pass mark (0.2 eV and 25%, with differences under 50% off and 85% right in sign). RPBE met it. Trends between faces are barely tested. No measured case had a halogen, a precursor or a large ligand, or was on Mo or a silicide.", "In all 26 whole reactions that were checked against tabulated enthalpies (of metal halides, carbonyls and RuO₄), all four methods put the way from the gaseous precursor to the film too far uphill, by a mean 1.6 to 1.9 eV a molecule (47% to 57% of the mean size). Their spread doesn't show this error, and how it's shared among the steps is unknown.", "A random 162 steps were searched again on PET-MAD alone, about three times as hard and from another seed. In rev-vdW-DF2 its top was over 0.1 eV lower (about 14% of a typical barrier) in 24, and that much higher in 11. Only 10 of the lower ones were converged saddles that lead to the products, and those were at most 0.5 eV lower.", "As a test of the program alone, VASP made r²SCAN+rVV10 single points on the same structures for 1099 steps of smaller fragments without spin. Its barriers differed from our DFT code's by a mean 0.004 eV (0.6% of their mean size), and by at most 0.03."], "outcome": "The top is a saddle that was converged on DFT's forces, with a negative curvature along its mode. DFT relaxations from its two sides gave the structures before and after it. Those could stop at 0.05 eV/Å, so either may be a shelf and no true minimum. It's the highest point of a path of several stages, not all of which DFT followed.", "top_above_the_reactants_eV": {"rev-vdW-DF2": 1.18, "optB88-vdW": 1.12, "RPBE": 1.06}, "reaction_energy_eV": {"rev-vdW-DF2": 0.59, "r²SCAN+rVV10": 0.75, "optB88-vdW": 0.54, "RPBE": 0.51, "range": "0.24 eV, 40% of their mean size (0.21 eV without RPBE)", "signs": "agree"}, "rates": {"about": "By transition-state theory, at kT/h over the highest in free energy of the top and the two sides, with no tunnelling, diffusion or count of equivalent paths. Where two fragments meet, a constant is per site, and is to be multiplied by both coverages. The adsorbate's atoms vibrate harmonically on a rigid slab, with imaginary modes and those under 50 cm⁻¹ raised to that, which understates the entropy of what is loosely bound.", "°C": [200, 300, 400], "forward": {"rev-vdW-DF2_zero_point_change_to_the_top_eV": 0.01, "rev-vdW-DF2_prefactor_over_the_top_at_300_°C_per_s": "3.3e+12", "log10_rate_constant_per_s": {"rev-vdW-DF2": [-0.2, 2.1, 3.6], "r²SCAN+rVV10": [-3.2, -0.5, 1.5], "optB88-vdW": [0.5, 2.6, 4.1], "RPBE": [1.1, 3.1, 4.5], "range": [4.3, 3.6, 3.0], "range_without_RPBE": [3.7, 3.1, 2.6]}}, "backward": {"rev-vdW-DF2_zero_point_change_to_the_top_eV": -0.02, "rev-vdW-DF2_prefactor_over_the_top_at_300_°C_per_s": "4.2e+12", "log10_rate_constant_per_s": {"rev-vdW-DF2": [6.5, 7.6, 8.4], "r²SCAN+rVV10": [5.1, 6.5, 7.4], "optB88-vdW": [6.7, 7.7, 8.5], "RPBE": [7.0, 8.0, 8.7], "range": [1.9, 1.5, 1.3], "range_without_RPBE": [1.6, 1.2, 1.1]}}}, "in_rev-vdW-DF2": {"apart": {"Co(CH2CHCH2)*": "Co to 3 Co and 2 Si; C to 1 Co", "Co*": "Co to 3 Co and 2 Si", "CH2CHCH2*": "C to 1 Si; C to 1 Co (×2)"}, "along_the_path": {"before": {"eV_against_the_top_on_the_structures_mesh": -0.77, "parting_Co1–C5_Å": 2.04, "bonded": "Co to 3 Co and 2 Si; C to 1 Co (×2); C to 1 Si"}, "top": {"eV_against_the_top_on_the_structures_mesh": 0.0, "parting_Co1–C5_Å": 3.56, "bonded": "Co to 2 Co and 3 Si; C to 1 Co (×2); C to 1 Si"}, "after": {"eV_against_the_top_on_the_structures_mesh": -0.41, "parting_Co1–C5_Å": 4.28, "bonded": "Co to 3 Co and 2 Si; C to 1 Co (×2); C to 1 Si"}}, "at_the_top": {"bonds_to_the_slab_Å": {"Co1–Co(s)": [2.18, 2.74], "Co1–Si(s)": [2.42, 2.5, 2.83], "C2–Co(s)": [2.09], "C5–Co(s)": [2.15], "C7–Si(s)": [1.93]}, "own_bonds_Å": {"C2–H3": 1.09, "C2–H4": 1.09, "C2–C5": 1.4, "C5–H6": 1.1, "C5–C7": 1.5, "C7–H8": 1.1, "C7–H9": 1.1}, "bader_charge_e": -0.61, "bader_charges_e": {"Co1": 0.11, "C2": -0.13, "H3": 0.03, "H4": 0.03, "C5": -0.1, "H6": -0.0, "C7": -0.58, "H8": 0.02, "H9": 0.03}, "work_function_eV": {"clean": 4.79, "with_it": 4.41}, "d_band_centre_of_the_bonded_atoms_when_clean_eV": -1.15, "moment_of_the_cell_μB": 2.32, "largest_move_of_a_slab_atom_Å": 0.19, "wavenumbers_cm-1": "63i 99 117 124 161 223 303 395 431 533 677 724 860 885 901 981 1048 1143 1206 1355 1384 1470 2945 2954 3018 3021 3105", "structure_Å": "Co1 0.00 0.00 1.13; C2 4.03 1.06 2.05; H3 3.45 1.93 2.36; H4 5.11 1.14 2.19; C5 3.44 -0.21 2.02; H6 2.37 -0.29 2.26; C7 4.22 -1.49 2.02; H8 5.15 -1.43 2.62; H9 3.63 -2.36 2.34; Co(s) -0.14 -0.04 -1.05; Si(s) 2.01 -0.91 -0.63; Si(s) -1.66 -1.53 0.05; Si(s) 1.43 1.65 0.09; Co(s) 0.46 -2.44 -0.02; Co(s) 3.59 0.63 0.05; Si(s) 4.68 -1.60 0.15"}}, "doubts": ["Some of these results are doubtful; see the notes after them."], "notes_on_the_results": {"doubts": ["Co* has a moment, but r²SCAN+rVV10 would make the whole slab a magnet. So that method ran without spin, and its energy includes rev-vdW-DF2's change with spin, of -0.08 eV.", "The top has a moment, but r²SCAN+rVV10 would make the whole slab a magnet. So that method ran without spin, and its energy includes rev-vdW-DF2's change with spin, of -0.32 eV."]}, "run_times": ["a search for a fragment's poses with the learned potential PET-MAD (105 atoms): 1,038 s on 16 vCPUs (AMD EPYC).", "a search for a step's saddles with the learned potential PET-MAD (105 atoms): 3,286 s on 16 vCPUs (AMD EPYC).", "rev-vdW-DF2 search for a saddle and its ends in our DFT code, with the learned potential PET-MAD choosing the steps, 2 runs (105 atoms): 2,436 to 3,729 s each on 16 vCPUs (AMD EPYC).", "rev-vdW-DF2 relaxation of a slab in our DFT code (96 atoms): 26 s on 16 vCPUs (AMD EPYC).", "rev-vdW-DF2 single point on a slab in our DFT code, with a search for lower electronic states, 3 runs (96 to 105 atoms): 18 to 381 s each on 16 vCPUs (AMD EPYC).", "r²SCAN+rVV10 single point on a slab in our DFT code, with a search for lower electronic states, 2 runs (96 to 105 atoms): 173 to 260 s each on 16 vCPUs (AMD EPYC).", "optB88-vdW single point on a slab in our DFT code, with a search for lower electronic states (96 atoms): 42 s on 16 vCPUs (AMD EPYC).", "RPBE single point on a slab in our DFT code, with a search for lower electronic states (96 atoms): 36 s on 16 vCPUs (AMD EPYC).", "searches for saddles and their ends with a learned potential, and not DFT (105 atoms): 46 s on one shared H100.", "rev-vdW-DF2 single point on a slab in our DFT code, with a search for lower electronic states (105 atoms): 492 s on 32 vCPUs (Intel Xeon).", "optB88-vdW single point on a slab in our DFT code, with a search for lower electronic states (105 atoms): 1,933 s on 32 vCPUs (AMD EPYC).", "RPBE single point on a slab in our DFT code, with a search for lower electronic states (105 atoms): 767 s on 32 vCPUs (AMD EPYC).", "rev-vdW-DF2 force constants of an adsorbate by finite differences in our DFT code, 2 runs (105 atoms): 1,080 to 1,423 s each on 16 vCPUs (AMD EPYC)."]}